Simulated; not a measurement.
{"formula": "Au8InSi2", "space_group": "C2/m", "property": "Bader charges", "method": {"name": "r²SCAN, with Bader's analysis of the density", "program": "our DFT code", "known_error": "In our tests on over 100 crystals, our DFT code's and VASP's mean charges of an element differed by 0.01 e in the median, and by about 0.3 e at most, in perchlorates, where our DFT code's match a calculation with all the electrons."}, "notes": ["Sites are numbered by element in the order of the structure's list, and are given only where an element's atoms differ by 0.05 e or more.", "A Bader charge is not an oxidation state: in a salt it's usually smaller, and in an alloy it also counts how the atoms share the space.", "Our own script averages the atoms' charges, and gives any maximum of the density on a bond between two like atoms of a non-metal or metalloid to those atoms.", "Electrons between the atoms, as in an electride, count as an atom's unless the density has a maximum there.", "The values leave out spin–orbit coupling."], "structure": {"cell": {"a": 7.832, "b": 10.749, "c": 4.84, "beta": 94.77}, "sites": [["Au", "4g", 0, 0.2635, 0], ["Au", "4i", 0.3718, 0, 0.1946], ["Au", "8j", 0.1967, 0.1316, 0.6209], ["In", "2a", 0, 0, 0], ["Si", "4h", 0, 0.3202, 0.5]], "relaxed_in": "r²SCAN", "starting_structure": "a calculated one from the Alexandria database"}, "values": {"mean_charges_e": {"Au": -0.35, "In": 0.85, "Si": 0.99}, "charges_of_unlike_sites_e": {"Au1": -0.4, "Au2": -0.32, "Au3": -0.35}, "mean_basin_volumes_Å3": {"Au": 20.6, "In": 17.1, "Si": 10.4}}, "ground_state": {"method": "r²SCAN", "program": "our DFT code", "energy_above_hull_meV_per_atom": 52, "magnetic_order": "none"}, "run_times": {"this_property": ["Our DFT code, r²SCAN single point with Bader charges (11 atoms, 480 k-points): 19 s on 16 vCPUs (AMD EPYC)."]}}